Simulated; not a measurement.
{"formula": "Sr2CoO4", "space_group": "Cmce", "property": "orbital make-up of the electronic states", "method": {"name": "r²SCAN+U (U = 2.3 eV on Co), with Löwdin's projections of the states", "program": "our DFT code", "known_error": "In our tests on eleven compounds of Cr to Ni, VASP's U, which acts on other orbitals than our DFT code's, gave the d states 1 to 9 points more of the valence edge, in one made the lowest empty state another band's, and moved the d states' centre up by up to 0.4 eV and the anion's p down by up to 0.6 in the five where those were compared, while another choice of orbitals often changes a share by 10 to 60% of itself."}, "notes": ["Our DFT code projects the states on free atoms' orbitals, made orthogonal by Löwdin's method, and our own script averages over energy, so counts and shares are approximate.", "A shell's centre is the mean energy of the middle 80% of its filled states, over all its element's atoms, and its marks are the means around their 10% and 90% points. Its count includes its share of the bonds, so a formally empty shell has one too.", "What a shell has below the lowest energy that is counted, as in the 2s bands of N, O and F, is left out, so its count can be short.", "Energies are from the valence-band top, and states are counted down to −12 eV. A shell may have gaps between its marks, so its centre is a mean and needn't be a level. Weight in a distant band can pull a mark far out, and the centre too.", "The U lowers the filled states of the shell that it acts on and raises the empty ones, so these figures depend on its size.", "The shares of the highest filled and the lowest empty state are means over any states that are degenerate with them. Those within 0.3 eV can differ, since a flatter band nearby can outweigh that state.", "The rest of the states lies in shells that aren't named, such as most elements' outer s, or in no orbital, as between the atoms. Most metals' empty p shells aren't projected on, so their neighbours' counts and shares take in part of that weight.", "The empty d shell of Sr is projected on for the shares, and not for the counts.", "The d shell of Sr is wide enough to take in part of the neighbours' states, so its weight in the filled states can be too high.", "The remaining notes are on the crystal's structure and ground state.", "In our tests on oxides, the gap in r²SCAN with a U missed measured ones by 0.5 eV on average, and was about as often too wide as too narrow.", "r²SCAN+U can choose the wrong magnetic order, or give one to a crystal that really has none."], "caution": "The crystal's structure or ground state is in some doubt; see the notes after the results.", "structure": {"cell": {"a": 12.538, "b": 5.415, "c": 5.415}, "sites": [["Sr", "8d", 0.3552, 0, 0], ["Co", "4a", 0, 0, 0], ["O", "8d", 0.1585, 0, 0], ["O", "8f", 0, 0.2301, 0.2301]], "relaxed_in": "r²SCAN+U (U = 2.3 eV on Co)", "starting_structure": "a calculated one from the Alexandria database"}, "values": {"filled_shells": {"Co 3d": {"electrons_per_atom": 6.8, "centre_eV": -4.78, "lower_mark_eV": -6.9, "upper_mark_eV": -1.6}, "O 2p": {"electrons_per_atom": 5.1, "centre_eV": -2.01, "lower_mark_eV": -4.9, "upper_mark_eV": -0.5}}, "shares_within_0.3_eV_of_the_valence_band_top_percent": {"O 2p": 85, "Co 3d": 11, "Sr 4d": 2, "the rest": 3}, "shares_within_0.3_eV_of_the_conduction_band_bottom_percent": {"Co 3d": 55, "O 2p": 40, "Sr 4d": 2, "the rest": 2}, "shares_of_the_highest_filled_state_percent": {"O 2p": 78, "Co 3d": 17, "Sr 4d": 1, "the rest": 4}, "shares_of_the_lowest_empty_state_percent": {"O 2p": 49, "Co 3d": 49, "Sr 4d": 1}, "other_spins_edge_below_the_valence_band_top_eV": 0.12, "other_spins_edge_above_the_conduction_band_bottom_eV": 0.22, "top_and_bottom_have_opposite_spins": true}, "ground_state": {"method": "r²SCAN+U", "program": "our DFT code", "energy_above_hull_meV_per_atom": 0, "magnetic_order": "ferromagnetic", "kind_of_order_is_decided_in_this_method": false}, "notes_on_the_results": {"notes": ["The remaining notes are on the crystal's structure and ground state.", "The crystal's relaxation began in space group C2/m with 28 atoms in the primitive cell, and ended within 0.03 Å of the higher symmetry of space group Cmce.", "The magnetic order is undecided, since the lowest states are too close to rank with confidence.", "The electrons with a U may settle in several states, and this is the lowest that a search found in this cell."]}, "run_times": {"this_property": ["Our DFT code, r²SCAN+U single point with density of states, 2 runs (28 atoms, 6×6×6 k-mesh, 12×12×12 k-mesh for the density of states, spin-polarised): 4.4 to 4.5 min each on 16 vCPUs (AMD EPYC).", "Of these, the runs added for the analysis of the shells (methods run: r²SCAN+U) used 73 vCPU-minutes.", "Of these, the runs added for the analysis of the band edges (methods run: r²SCAN+U) used 70 vCPU-minutes.", "A calculation may also rest on runs that weren't added for it."]}}